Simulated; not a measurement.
{"material": "amorphous BeHfO₃ on 4H-SiC", "family": "amorphous insulators on GaN and silicon carbide", "design": {"channel": "4H-SiC", "host": "Hf", "guest": "Be", "share": 0.5, "nitrogen": 0}, "what": "one periodic stack of amorphous BeHfO₃ and 4H-SiC(0001), with two interfaces", "formula": "Be22Hf22C120H24O78Si120", "method": "Quenched from the melt with the learned potential PET-MAD, and partly relaxed in r²SCAN with the channel's inner planes held. The barriers use this stack's line-up, HSE06 edges for the channel, and dielectric-dependent PBE0 edges for the vibrating glass. The channel is two mirrored halves, whose backs are capped with hydrogen and face each other across a gap.", "check_against_measurements": {"summary": "Barriers for holes were compared with 18 photoemission values from three groups, mostly of simple oxides on GaN. A change of insulator within one group's values was 0.63 eV off, against 1.03 eV for predicting no change, but among the metal oxides alone it was hardly better than predicting no change. Barriers for electrons failed the same check (1.6 eV off, no better than no change), and oxynitrides, the interface's own dipole and the other properties are unchecked.", "properties": {"barrier for holes": {"bar": "missed, with an error in a change of 0.63 eV, where 0.5 was allowed and predicting no change gives 1.03", "least_change_taken_as_resolved": "0.65 eV"}}, "failed": {"barrier for electrons": "an error in a change of 1.63 eV, against a bar of 0.50 and 1.60 for predicting no change"}}, "known_limit": "Against 12 measured cases on GaN and SiC, ten of this method's conduction edges were within about 0.8 eV, as often high as low. MgO's was about 3 eV too low, and that of an oxide of Al and Ti 1.5 eV too high. So a change in the barrier for electrons between insulators was no better than predicting none.", "caveats": ["By our own rule, a cell is partly crystallised if its cations' strongest Bragg peak is over half a perfect crystal's. Glassy ones have 0.15 to 0.4 of it, and some lie between.", "The hybrid's gaps of these glasses can miss those of real films by about 2 eV either way. Silica's is 9.9 eV against a measured 8.9 (Afanas'ev and Stesmans, 2000), and MgO's barriers on GaN are 2.3 eV for holes and 0.1 for electrons, against a measured 1.2 and 2.8 (Supardan and colleagues, 2019)."], "against_photoemission": "This very pair wasn't compared. In the check's Al₂Hf₂O₇ on 4H-SiC, the insulator's conduction edge over the channel's valence edge is 0.24 eV below one group's measured value, and the barrier for holes is 1.01 eV above one group's measured value. In the check's HfO₂ on 4H-SiC, the insulator's conduction edge over the channel's valence edge is 0.23 eV above one group's measured value, and the barrier for holes is 0.57 eV above one group's measured value. This design may miss by another amount.", "quench_ps": 13.8, "partly_crystallised": false, "strongest_bragg_peak_of_the_cations": 0.241, "barriers_ev": {"electrons": 1.034, "holes": 2.374}, "r2scan_gap_at_one_k_point_ev": 3.133, "largest_force_left_ev_angstrom": 0.072, "structure_from_learned_potential": {"lattice_angstrom": [[9.228, 5.328, 0.0], [-9.228, 5.328, 0.0], [0.0, 0.0, 43.039]], "sites_fractional": [["Si", 0.9963, 0.5001, 0.6378], ["Si", 0.162, 0.8352, 0.6354], ["Si", 0.0035, 0.0039, 0.6374], ["Si", 0.1682, 0.3349, 0.6386], ["Si", 0.3316, 0.6753, 0.6377], ["Si", 0.3302, 0.1689, 0.6377], ["Si", 0.4967, 0.5018, 0.6358], ["Si", 0.6663, 0.8374, 0.6366], ["Si", 0.4989, 0.0098, 0.6364], ["Si", 0.6673, 0.3437, 0.6367], ["Si", 0.8365, 0.6764, 0.637], ["Si", 0.8329, 0.1669, 0.6363], ["C", 0.1646, 0.6681, 0.6227], ["C", 0.3304, 0.0028, 0.6221], ["C", 0.167, 0.1704, 0.6221], ["C", 0.3322, 0.5068, 0.6233], ["C", 0.4997, 0.8398, 0.6229], ["C", 0.4981, 0.3357, 0.6224], ["C", 0.6653, 0.6696, 0.6228], ["C", 0.8338, 0.0002, 0.6221], ["C", 0.6675, 0.1749, 0.6225], ["C", 0.833, 0.5067, 0.6224], ["C", 0.9996, 0.8373, 0.6209], ["C", 0.001, 0.335, 0.6232], ["Si", 0.1663, 0.6664, 0.5785], ["Si", 0.3326, 0.0006, 0.5783], ["Si", 0.1665, 0.1671, 0.5786], ["Si", 0.3326, 0.5012, 0.5787], ["Si", 0.4998, 0.8344, 0.5785], ["Si", 0.4995, 0.3334, 0.5783], ["Si", 0.6667, 0.6673, 0.5784], ["Si", 0.8337, 0.9997, 0.5784], ["Si", 0.6668, 0.1685, 0.5784], ["Si", 0.8333, 0.5012, 0.5785], ["Si", 0.9999, 0.834, 0.5779], ["Si", 0.0005, 0.3335, 0.5789], ["C", 0.1667, 0.5, 0.5637], ["C", 0.3333, 0.8333, 0.5637], ["C", 0.1667, 1.0, 0.5637], ["C", 0.3333, 0.3333, 0.5637], ["C", 0.5, 0.6667, 0.5637], ["C", 0.5, 0.1667, 0.5637], ["C", 0.6667, 0.5, 0.5637], ["C", 0.8333, 0.8333, 0.5637], ["C", 0.6667, 1.0, 0.5637], ["C", 0.8333, 0.3333, 0.5637], ["C", 0.0, 0.6667, 0.5637], ["C", 0.0, 0.1667, 0.5637], ["Si", 0.1667, 0.5, 0.5197], ["Si", 0.3333, 0.8333, 0.5197], ["Si", 0.1667, 1.0, 0.5197], ["Si", 0.3333, 0.3333, 0.5197], ["Si", 0.5, 0.6667, 0.5197], ["Si", 0.5, 0.1667, 0.5197], ["Si", 0.6667, 0.5, 0.5197], ["Si", 0.8333, 0.8333, 0.5197], ["Si", 0.6667, 1.0, 0.5197], ["Si", 0.8333, 0.3333, 0.5197], ["Si", 0.0, 0.6667, 0.5197], ["Si", 0.0, 0.1667, 0.5197], ["C", 0.1667, 0.6667, 0.5051], ["C", 0.3333, 0.0, 0.5051], ["C", 0.1667, 0.1667, 0.5051], ["C", 0.3333, 0.5, 0.5051], ["C", 0.5, 0.8333, 0.5051], ["C", 0.5, 0.3333, 0.5051], ["C", 0.6667, 0.6667, 0.5051], ["C", 0.8333, 0.0, 0.5051], ["C", 0.6667, 0.1667, 0.5051], ["C", 0.8333, 0.5, 0.5051], ["C", 0.0, 0.8333, 0.5051], ["C", 0.0, 0.3333, 0.5051], ["Si", 0.1667, 0.6667, 0.4612], ["Si", 0.3333, 0.0, 0.4612], ["Si", 0.1667, 0.1667, 0.4612], ["Si", 0.3333, 0.5, 0.4612], ["Si", 0.5, 0.8333, 0.4612], ["Si", 0.5, 0.3333, 0.4612], ["Si", 0.6667, 0.6667, 0.4612], ["Si", 0.8333, 0.0, 0.4612], ["Si", 0.6667, 0.1667, 0.4612], ["Si", 0.8333, 0.5, 0.4612], ["Si", 0.0, 0.8333, 0.4612], ["Si", 0.0, 0.3333, 0.4612], ["C", 1.0, 0.5, 0.4467], ["C", 0.1667, 0.8333, 0.4467], ["C", 0.0, 0.0, 0.4467], ["C", 0.1667, 0.3333, 0.4467], ["C", 0.3333, 0.6667, 0.4467], ["C", 0.3333, 0.1667, 0.4467], ["C", 0.5, 0.5, 0.4467], ["C", 0.6667, 0.8333, 0.4467], ["C", 0.5, 1.0, 0.4467], ["C", 0.6667, 0.3333, 0.4467], ["C", 0.8333, 0.6667, 0.4467], ["C", 0.8333, 0.1667, 0.4467], ["Si", 1.0, 0.5, 0.4027], ["Si", 0.1667, 0.8333, 0.4027], ["Si", 0.0, 0.0, 0.4027], ["Si", 0.1667, 0.3333, 0.4027], ["Si", 0.3333, 0.6667, 0.4027], ["Si", 0.3333, 0.1667, 0.4027], ["Si", 0.5, 0.5, 0.4027], ["Si", 0.6667, 0.8333, 0.4027], ["Si", 0.5, 1.0, 0.4027], ["Si", 0.6667, 0.3333, 0.4027], ["Si", 0.8333, 0.6667, 0.4027], ["Si", 0.8333, 0.1667, 0.4027], ["C", 0.1667, 0.6667, 0.3881], ["C", 0.3333, 0.0, 0.3881], ["C", 0.1667, 0.1667, 0.3881], ["C", 0.3333, 0.5, 0.3881], ["C", 0.5, 0.8333, 0.3881], ["C", 0.5, 0.3333, 0.3881], ["C", 0.6667, 0.6667, 0.3881], ["C", 0.8333, 0.0, 0.3881], ["C", 0.6667, 0.1667, 0.3881], ["C", 0.8333, 0.5, 0.3881], ["C", 0.0, 0.8333, 0.3881], ["C", 0.0, 0.3333, 0.3881], ["H", 0.1667, 0.6667, 0.3632], ["H", 0.3333, 0.0, 0.3632], ["H", 0.1667, 0.1667, 0.3632], ["H", 0.3333, 0.5, 0.3632], ["H", 0.5, 0.8333, 0.3632], ["H", 0.5, 0.3333, 0.3632], ["H", 0.6667, 0.6667, 0.3632], ["H", 0.8333, 0.0, 0.3632], ["H", 0.6667, 0.1667, 0.3632], ["H", 0.8333, 0.5, 0.3632], ["H", 0.0, 0.8333, 0.3632], ["H", 0.0, 0.3333, 0.3632], ["Si", 0.0026, 0.5014, 0.9991], ["Si", 0.1603, 0.8323, 1.0], ["Si", 0.0001, 0.0036, 0.0012], ["Si", 0.1705, 0.3345, 0.0013], ["Si", 0.3308, 0.6715, 0.9981], ["Si", 0.3333, 0.1658, 0.0003], ["Si", 0.498, 0.4961, 0.0004], ["Si", 0.6591, 0.8263, 0.9997], ["Si", 0.5031, 0.0001, 0.0008], ["Si", 0.6688, 0.331, 0.9983], ["Si", 0.8332, 0.6726, 0.9992], ["Si", 0.8336, 0.165, 0.999], ["C", 0.1656, 0.6676, 0.0144], ["C", 0.3333, 0.9992, 0.0136], ["C", 0.168, 0.1672, 0.0156], ["C", 0.3342, 0.5041, 0.0139], ["C", 0.4978, 0.832, 0.0151], ["C", 0.5015, 0.3315, 0.0143], ["C", 0.6636, 0.6634, 0.0145], ["C", 0.829, 0.9967, 0.0137], ["C", 0.6695, 0.1677, 0.0145], ["C", 0.8338, 0.5022, 0.0124], ["C", 0.9974, 0.836, 0.0155], ["C", 0.0005, 0.3322, 0.0138], ["Si", 0.1667, 0.6668, 0.0582], ["Si", 0.3332, 0.9998, 0.0582], ["Si", 0.167, 0.1666, 0.059], ["Si", 0.3337, 0.5014, 0.0582], ["Si", 0.4994, 0.8327, 0.0586], ["Si", 0.5006, 0.333, 0.0583], ["Si", 0.6661, 0.6661, 0.0584], ["Si", 0.8321, 0.9992, 0.0582], ["Si", 0.6675, 0.1671, 0.0584], ["Si", 0.8334, 0.5006, 0.0575], ["Si", 0.9993, 0.8336, 0.0588], ["Si", 0.9999, 0.3331, 0.0582], ["C", 0.1667, 0.5, 0.073], ["C", 0.3333, 0.8333, 0.073], ["C", 0.1667, 1.0, 0.073], ["C", 0.3333, 0.3333, 0.073], ["C", 0.5, 0.6667, 0.073], ["C", 0.5, 0.1667, 0.073], ["C", 0.6667, 0.5, 0.073], ["C", 0.8333, 0.8333, 0.073], ["C", 0.6667, 1.0, 0.073], ["C", 0.8333, 0.3333, 0.073], ["C", 0.0, 0.6667, 0.073], ["C", 0.0, 0.1667, 0.073], ["Si", 0.1667, 0.5, 0.117], ["Si", 0.3333, 0.8333, 0.117], ["Si", 0.1667, 1.0, 0.117], ["Si", 0.3333, 0.3333, 0.117], ["Si", 0.5, 0.6667, 0.117], ["Si", 0.5, 0.1667, 0.117], ["Si", 0.6667, 0.5, 0.117], ["Si", 0.8333, 0.8333, 0.117], ["Si", 0.6667, 1.0, 0.117], ["Si", 0.8333, 0.3333, 0.117], ["Si", 0.0, 0.6667, 0.117], ["Si", 0.0, 0.1667, 0.117], ["C", 0.1667, 0.6667, 0.1317], ["C", 0.3333, 0.0, 0.1317], ["C", 0.1667, 0.1667, 0.1317], ["C", 0.3333, 0.5, 0.1317], ["C", 0.5, 0.8333, 0.1317], ["C", 0.5, 0.3333, 0.1317], ["C", 0.6667, 0.6667, 0.1317], ["C", 0.8333, 0.0, 0.1317], ["C", 0.6667, 0.1667, 0.1317], ["C", 0.8333, 0.5, 0.1317], ["C", 0.0, 0.8333, 0.1317], ["C", 0.0, 0.3333, 0.1317], ["Si", 0.1667, 0.6667, 0.1755], ["Si", 0.3333, 0.0, 0.1755], ["Si", 0.1667, 0.1667, 0.1755], ["Si", 0.3333, 0.5, 0.1755], ["Si", 0.5, 0.8333, 0.1755], ["Si", 0.5, 0.3333, 0.1755], ["Si", 0.6667, 0.6667, 0.1755], ["Si", 0.8333, 0.0, 0.1755], ["Si", 0.6667, 0.1667, 0.1755], ["Si", 0.8333, 0.5, 0.1755], ["Si", 0.0, 0.8333, 0.1755], ["Si", 0.0, 0.3333, 0.1755], ["C", 1.0, 0.5, 0.19], ["C", 0.1667, 0.8333, 0.19], ["C", 0.0, 0.0, 0.19], ["C", 0.1667, 0.3333, 0.19], ["C", 0.3333, 0.6667, 0.19], ["C", 0.3333, 0.1667, 0.19], ["C", 0.5, 0.5, 0.19], ["C", 0.6667, 0.8333, 0.19], ["C", 0.5, 1.0, 0.19], ["C", 0.6667, 0.3333, 0.19], ["C", 0.8333, 0.6667, 0.19], ["C", 0.8333, 0.1667, 0.19], ["Si", 1.0, 0.5, 0.234], ["Si", 0.1667, 0.8333, 0.234], ["Si", 0.0, 0.0, 0.234], ["Si", 0.1667, 0.3333, 0.234], ["Si", 0.3333, 0.6667, 0.234], ["Si", 0.3333, 0.1667, 0.234], ["Si", 0.5, 0.5, 0.234], ["Si", 0.6667, 0.8333, 0.234], ["Si", 0.5, 1.0, 0.234], ["Si", 0.6667, 0.3333, 0.234], ["Si", 0.8333, 0.6667, 0.234], ["Si", 0.8333, 0.1667, 0.234], ["C", 0.1667, 0.6667, 0.2487], ["C", 0.3333, 0.0, 0.2487], ["C", 0.1667, 0.1667, 0.2487], ["C", 0.3333, 0.5, 0.2487], ["C", 0.5, 0.8333, 0.2487], ["C", 0.5, 0.3333, 0.2487], ["C", 0.6667, 0.6667, 0.2487], ["C", 0.8333, 0.0, 0.2487], ["C", 0.6667, 0.1667, 0.2487], ["C", 0.8333, 0.5, 0.2487], ["C", 0.0, 0.8333, 0.2487], ["C", 0.0, 0.3333, 0.2487], ["H", 0.1667, 0.6667, 0.2735], ["H", 0.3333, 0.0, 0.2735], ["H", 0.1667, 0.1667, 0.2735], ["H", 0.3333, 0.5, 0.2735], ["H", 0.5, 0.8333, 0.2735], ["H", 0.5, 0.3333, 0.2735], ["H", 0.6667, 0.6667, 0.2735], ["H", 0.8333, 0.0, 0.2735], ["H", 0.6667, 0.1667, 0.2735], ["H", 0.8333, 0.5, 0.2735], ["H", 0.0, 0.8333, 0.2735], ["H", 0.0, 0.3333, 0.2735], ["O", 0.2636, 0.5786, 0.7901], ["Hf", 0.834, 0.5872, 0.8803], ["Be", 0.0677, 0.0888, 0.8684], ["Be", 0.2968, 0.5946, 0.754], ["O", 0.0057, 0.021, 0.9626], ["O", 0.2905, 0.2968, 0.7781], ["O", 0.2858, 0.7363, 0.8931], ["O", 0.8632, 0.1667, 0.9042], ["Hf", 0.6022, 0.9574, 0.7624], ["Be", 0.4972, 0.4377, 0.8472], ["O", 0.2335, 0.8239, 0.7265], ["O", 0.6572, 0.575, 0.8542], ["O", 0.4697, 0.2791, 0.8566], ["O", 0.0163, 0.9939, 0.6748], ["O", 0.4535, 0.6098, 0.9068], ["Hf", 0.0291, 0.196, 0.9308], ["O", 0.0185, 0.5034, 0.9616], ["O", 0.4968, 0.33, 0.7231], ["Hf", 0.8973, 0.0921, 0.8079], ["O", 0.0277, 0.7445, 0.784], ["Be", 0.3114, 0.4479, 0.8965], ["O", 0.0163, 0.176, 0.8482], ["Be", 0.6053, 0.3384, 0.9312], ["O", 0.8162, 0.7555, 0.9037], ["O", 0.5189, 0.9919, 0.9631], ["O", 0.815, 0.1414, 0.6732], ["Hf", 0.5902, 0.1726, 0.7083], ["O", 0.3289, 0.0902, 0.802], ["O", 0.7907, 0.1774, 0.8313], ["O", 0.9797, 0.4929, 0.6748], ["O", 0.2543, 0.7834, 0.8307], ["O", 0.0939, 0.4633, 0.8405], ["O", 0.703, 0.6522, 0.7824], ["Hf", 0.0403, 0.6621, 0.7435], ["O", 0.3676, 0.487, 0.7334], ["Hf", 0.4639, 0.9004, 0.8323], ["O", 0.5832, 0.3189, 0.7825], ["Hf", 0.7486, 0.3049, 0.802], ["Be", 0.2541, 0.7876, 0.6922], ["O", 0.5523, 0.8246, 0.8002], ["Be", 0.299, 0.985, 0.7366], ["O", 0.8534, 0.7063, 0.6748], ["Hf", 0.2673, 0.2592, 0.7103], ["O", 0.6567, 0.8392, 0.676], ["O", 0.8383, 0.8822, 0.821], ["O", 0.7875, 0.9444, 0.7649], ["Be", 0.1224, 0.2153, 0.7674], ["O", 0.1509, 0.8275, 0.6739], ["Be", 0.0046, 0.8555, 0.689], ["O", 0.1871, 0.3309, 0.6759], ["O", 0.2097, 0.0945, 0.859], ["O", 0.3359, 0.6954, 0.9598], ["Be", 0.345, 0.1076, 0.9307], ["O", 0.3302, 0.4074, 0.8602], ["O", 0.5307, 0.7858, 0.8577], ["Be", 0.4584, 0.7561, 0.8925], ["Be", 0.4929, 0.8364, 0.9486], ["Be", 0.3215, 0.2587, 0.8759], ["O", 0.8573, 0.5532, 0.7205], ["Be", 0.5814, 0.4526, 0.6981], ["O", 0.1333, 0.8288, 0.9633], ["Hf", 0.6336, 0.6439, 0.9299], ["O", 0.3346, 0.1764, 0.6756], ["O", 0.0091, 0.7266, 0.8509], ["O", 0.4144, 0.027, 0.8605], ["O", 0.4492, 0.7507, 0.7418], ["O", 0.224, 0.9799, 0.9137], ["Be", 0.4682, 0.1349, 0.7828], ["Be", 0.2348, 0.1166, 0.7787], ["Be", 0.7238, 0.0007, 0.6898], ["O", 0.0218, 0.0427, 0.9032], ["O", 0.0594, 0.0544, 0.7843], ["Hf", 0.2045, 0.859, 0.8758], ["O", 0.4663, 0.0651, 0.7467], ["Hf", 0.0082, 0.8679, 0.9319], ["O", 0.9314, 0.4655, 0.7793], ["O", 0.6869, 0.2173, 0.8822], ["O", 0.8406, 0.1623, 0.9603], ["Hf", 0.9114, 0.3048, 0.868], ["O", 0.4876, 0.4764, 0.9616], ["O", 0.5534, 0.9022, 0.914], ["O", 0.4941, 0.0286, 0.6741], ["O", 0.1368, 0.4065, 0.9065], ["O", 0.5552, 0.0682, 0.7999], ["O", 0.6704, 0.366, 0.6765], ["Hf", 0.5216, 0.4614, 0.7651], ["O", 0.0799, 0.2295, 0.7332], ["Hf", 0.6352, 0.7141, 0.8254], ["O", 0.8281, 0.7006, 0.9616], ["Hf", 0.0525, 0.6106, 0.819], ["O", 0.0538, 0.2886, 0.7888], ["Be", 0.812, 0.6682, 0.7112], ["O", 0.3335, 0.1809, 0.9619], ["O", 0.931, 0.4684, 0.8959], ["Hf", 0.1209, 0.582, 0.922], ["Hf", 0.238, 0.4186, 0.8163], ["O", 0.6448, 0.607, 0.7206], ["O", 0.6509, 0.0171, 0.7183], ["O", 0.7936, 0.1774, 0.7725], ["O", 0.4997, 0.1829, 0.9162], ["Be", 0.3349, 0.3289, 0.9482], ["Be", 0.3457, 0.1239, 0.8382], ["O", 0.1346, 0.5372, 0.7374], ["Hf", 0.897, 0.8404, 0.7728], ["O", 0.8023, 0.3026, 0.7186], ["Be", 0.528, 0.1882, 0.8778], ["O", 0.307, 0.3014, 0.912], ["O", 0.6647, 0.4802, 0.9135], ["O", 0.4679, 0.5027, 0.8113], ["O", 0.6695, 0.311, 0.9605], ["O", 0.4948, 0.501, 0.6744], ["O", 0.8404, 0.4516, 0.8379], ["O", 0.6265, 0.8001, 0.9616], ["O", 0.9506, 0.8123, 0.7276], ["O", 0.1895, 0.3278, 0.9633], ["Be", 0.8453, 0.4389, 0.6957], ["O", 0.0355, 0.7173, 0.9077], ["Hf", 0.9695, 0.3294, 0.7453], ["Hf", 0.4926, 0.6662, 0.7054], ["Hf", 0.6655, 0.1135, 0.9246], ["O", 0.3361, 0.6999, 0.6773], ["O", 0.2361, 0.0846, 0.7399]]}, "structure_after_r2scan": {"lattice_angstrom": [[9.228, 5.328, 0.0], [-9.228, 5.328, 0.0], [0.0, 0.0, 43.039]], "sites_fractional": [["Si", 0.9968, 0.4978, 0.6378], ["Si", 0.1625, 0.8329, 0.6354], ["Si", 0.0035, 0.0017, 0.6375], ["Si", 0.1682, 0.3324, 0.6388], ["Si", 0.3321, 0.6725, 0.6375], ["Si", 0.3302, 0.1662, 0.6373], ["Si", 0.4971, 0.4989, 0.6359], ["Si", 0.6664, 0.8346, 0.6363], ["Si", 0.4982, 0.0064, 0.6364], ["Si", 0.668, 0.3407, 0.6365], ["Si", 0.837, 0.6736, 0.6369], ["Si", 0.8316, 0.1645, 0.6361], ["C", 0.1647, 0.6658, 0.6227], ["C", 0.3305, 0.0003, 0.622], ["C", 0.1668, 0.1683, 0.6221], ["C", 0.3325, 0.5043, 0.6235], ["C", 0.5001, 0.8376, 0.6228], ["C", 0.4986, 0.3335, 0.6224], ["C", 0.6656, 0.667, 0.6229], ["C", 0.8341, 0.9987, 0.6222], ["C", 0.6668, 0.1721, 0.6224], ["C", 0.8336, 0.5044, 0.6224], ["C", 1.0, 0.8355, 0.621], ["C", 0.0006, 0.3326, 0.6233], ["Si", 0.1662, 0.666, 0.5785], ["Si", 0.3325, 0.0001, 0.5782], ["Si", 0.1663, 0.1667, 0.5786], ["Si", 0.3327, 0.5008, 0.5788], ["Si", 0.4999, 0.8341, 0.5785], ["Si", 0.4997, 0.333, 0.5783], ["Si", 0.6668, 0.6668, 0.5784], ["Si", 0.8339, 0.9995, 0.5784], ["Si", 0.6666, 0.168, 0.5783], ["Si", 0.8334, 0.5008, 0.5785], ["Si", 0.0, 0.8338, 0.5779], ["Si", 0.0005, 0.3329, 0.579], ["C", 0.1667, 0.5, 0.5637], ["C", 0.3333, 0.8333, 0.5637], ["C", 0.1667, 1.0, 0.5637], ["C", 0.3333, 0.3333, 0.5637], ["C", 0.5, 0.6667, 0.5637], ["C", 0.5, 0.1667, 0.5637], ["C", 0.6667, 0.5, 0.5637], ["C", 0.8333, 0.8333, 0.5637], ["C", 0.6667, 1.0, 0.5637], ["C", 0.8333, 0.3333, 0.5637], ["C", 0.0, 0.6667, 0.5637], ["C", 0.0, 0.1667, 0.5637], ["Si", 0.1667, 0.5, 0.5197], ["Si", 0.3333, 0.8333, 0.5197], ["Si", 0.1667, 1.0, 0.5197], ["Si", 0.3333, 0.3333, 0.5197], ["Si", 0.5, 0.6667, 0.5197], ["Si", 0.5, 0.1667, 0.5197], ["Si", 0.6667, 0.5, 0.5197], ["Si", 0.8333, 0.8333, 0.5197], ["Si", 0.6667, 1.0, 0.5197], ["Si", 0.8333, 0.3333, 0.5197], ["Si", 0.0, 0.6667, 0.5197], ["Si", 0.0, 0.1667, 0.5197], ["C", 0.1667, 0.6667, 0.5051], ["C", 0.3333, 0.0, 0.5051], ["C", 0.1667, 0.1667, 0.5051], ["C", 0.3333, 0.5, 0.5051], ["C", 0.5, 0.8333, 0.5051], ["C", 0.5, 0.3333, 0.5051], ["C", 0.6667, 0.6667, 0.5051], ["C", 0.8333, 0.0, 0.5051], ["C", 0.6667, 0.1667, 0.5051], ["C", 0.8333, 0.5, 0.5051], ["C", 0.0, 0.8333, 0.5051], ["C", 0.0, 0.3333, 0.5051], ["Si", 0.1667, 0.6667, 0.4612], ["Si", 0.3333, 0.0, 0.4612], ["Si", 0.1667, 0.1667, 0.4612], ["Si", 0.3333, 0.5, 0.4612], ["Si", 0.5, 0.8333, 0.4612], ["Si", 0.5, 0.3333, 0.4612], ["Si", 0.6667, 0.6667, 0.4612], ["Si", 0.8333, 0.0, 0.4612], ["Si", 0.6667, 0.1667, 0.4612], ["Si", 0.8333, 0.5, 0.4612], ["Si", 0.0, 0.8333, 0.4612], ["Si", 0.0, 0.3333, 0.4612], ["C", 1.0, 0.5, 0.4467], ["C", 0.1667, 0.8333, 0.4467], ["C", 0.0, 0.0, 0.4467], ["C", 0.1667, 0.3333, 0.4467], ["C", 0.3333, 0.6667, 0.4467], ["C", 0.3333, 0.1667, 0.4467], ["C", 0.5, 0.5, 0.4467], ["C", 0.6667, 0.8333, 0.4467], ["C", 0.5, 1.0, 0.4467], ["C", 0.6667, 0.3333, 0.4467], ["C", 0.8333, 0.6667, 0.4467], ["C", 0.8333, 0.1667, 0.4467], ["Si", 1.0, 0.5, 0.4027], ["Si", 0.1667, 0.8333, 0.4027], ["Si", 0.0, 0.0, 0.4027], ["Si", 0.1667, 0.3333, 0.4027], ["Si", 0.3333, 0.6667, 0.4027], ["Si", 0.3333, 0.1667, 0.4027], ["Si", 0.5, 0.5, 0.4027], ["Si", 0.6667, 0.8333, 0.4027], ["Si", 0.5, 1.0, 0.4027], ["Si", 0.6667, 0.3333, 0.4027], ["Si", 0.8333, 0.6667, 0.4027], ["Si", 0.8333, 0.1667, 0.4027], ["C", 0.1667, 0.6667, 0.3881], ["C", 0.3333, 0.0, 0.3881], ["C", 0.1667, 0.1667, 0.3881], ["C", 0.3333, 0.5, 0.3881], ["C", 0.5, 0.8333, 0.3881], ["C", 0.5, 0.3333, 0.3881], ["C", 0.6667, 0.6667, 0.3881], ["C", 0.8333, 0.0, 0.3881], ["C", 0.6667, 0.1667, 0.3881], ["C", 0.8333, 0.5, 0.3881], ["C", 0.0, 0.8333, 0.3881], ["C", 0.0, 0.3333, 0.3881], ["H", 0.1667, 0.6667, 0.3632], ["H", 0.3333, 0.0, 0.3632], ["H", 0.1667, 0.1667, 0.3632], ["H", 0.3333, 0.5, 0.3632], ["H", 0.5, 0.8333, 0.3632], ["H", 0.5, 0.3333, 0.3632], ["H", 0.6667, 0.6667, 0.3632], ["H", 0.8333, 0.0, 0.3632], ["H", 0.6667, 0.1667, 0.3632], ["H", 0.8333, 0.5, 0.3632], ["H", 0.0, 0.8333, 0.3632], ["H", 0.0, 0.3333, 0.3632], ["Si", 0.0034, 0.4994, 0.9991], ["Si", 0.161, 0.8297, 0.0002], ["Si", 0.0005, 0.0011, 0.0013], ["Si", 0.1712, 0.3322, 0.0011], ["Si", 0.3315, 0.6693, 0.9983], ["Si", 0.334, 0.1636, 0.0004], ["Si", 0.4986, 0.4941, 0.0003], ["Si", 0.6601, 0.8246, 0.9999], ["Si", 0.5036, 0.998, 0.0007], ["Si", 0.669, 0.3286, 0.9984], ["Si", 0.8337, 0.6702, 0.9994], ["Si", 0.8341, 0.1632, 0.9992], ["C", 0.1661, 0.6656, 0.0145], ["C", 0.3338, 0.9971, 0.0135], ["C", 0.1686, 0.1653, 0.0155], ["C", 0.3348, 0.5021, 0.0138], ["C", 0.4986, 0.8304, 0.0151], ["C", 0.5018, 0.3297, 0.0143], ["C", 0.6643, 0.6616, 0.0145], ["C", 0.8297, 0.995, 0.0138], ["C", 0.6696, 0.1656, 0.0145], ["C", 0.8345, 0.5001, 0.0124], ["C", 0.9981, 0.8341, 0.0155], ["C", 0.0013, 0.3306, 0.0137], ["Si", 0.1668, 0.6664, 0.0582], ["Si", 0.3333, 0.9994, 0.0581], ["Si", 0.1671, 0.1662, 0.0589], ["Si", 0.3337, 0.5011, 0.0581], ["Si", 0.4994, 0.8324, 0.0585], ["Si", 0.5007, 0.3327, 0.0583], ["Si", 0.6661, 0.6656, 0.0584], ["Si", 0.832, 0.9987, 0.0582], ["Si", 0.6674, 0.1666, 0.0583], ["Si", 0.8335, 0.5002, 0.0575], ["Si", 0.9993, 0.8333, 0.0587], ["Si", 0.0001, 0.3327, 0.0581], ["C", 0.1667, 0.5, 0.073], ["C", 0.3333, 0.8333, 0.073], ["C", 0.1667, 1.0, 0.073], ["C", 0.3333, 0.3333, 0.073], ["C", 0.5, 0.6667, 0.073], ["C", 0.5, 0.1667, 0.073], ["C", 0.6667, 0.5, 0.073], ["C", 0.8333, 0.8333, 0.073], ["C", 0.6667, 1.0, 0.073], ["C", 0.8333, 0.3333, 0.073], ["C", 0.0, 0.6667, 0.073], ["C", 0.0, 0.1667, 0.073], ["Si", 0.1667, 0.5, 0.117], ["Si", 0.3333, 0.8333, 0.117], ["Si", 0.1667, 1.0, 0.117], ["Si", 0.3333, 0.3333, 0.117], ["Si", 0.5, 0.6667, 0.117], ["Si", 0.5, 0.1667, 0.117], ["Si", 0.6667, 0.5, 0.117], ["Si", 0.8333, 0.8333, 0.117], ["Si", 0.6667, 1.0, 0.117], ["Si", 0.8333, 0.3333, 0.117], ["Si", 0.0, 0.6667, 0.117], ["Si", 0.0, 0.1667, 0.117], ["C", 0.1667, 0.6667, 0.1317], ["C", 0.3333, 0.0, 0.1317], ["C", 0.1667, 0.1667, 0.1317], ["C", 0.3333, 0.5, 0.1317], ["C", 0.5, 0.8333, 0.1317], ["C", 0.5, 0.3333, 0.1317], ["C", 0.6667, 0.6667, 0.1317], ["C", 0.8333, 0.0, 0.1317], ["C", 0.6667, 0.1667, 0.1317], ["C", 0.8333, 0.5, 0.1317], ["C", 0.0, 0.8333, 0.1317], ["C", 0.0, 0.3333, 0.1317], ["Si", 0.1667, 0.6667, 0.1755], ["Si", 0.3333, 0.0, 0.1755], ["Si", 0.1667, 0.1667, 0.1755], ["Si", 0.3333, 0.5, 0.1755], ["Si", 0.5, 0.8333, 0.1755], ["Si", 0.5, 0.3333, 0.1755], ["Si", 0.6667, 0.6667, 0.1755], ["Si", 0.8333, 0.0, 0.1755], ["Si", 0.6667, 0.1667, 0.1755], ["Si", 0.8333, 0.5, 0.1755], ["Si", 0.0, 0.8333, 0.1755], ["Si", 0.0, 0.3333, 0.1755], ["C", 1.0, 0.5, 0.19], ["C", 0.1667, 0.8333, 0.19], ["C", 0.0, 0.0, 0.19], ["C", 0.1667, 0.3333, 0.19], ["C", 0.3333, 0.6667, 0.19], ["C", 0.3333, 0.1667, 0.19], ["C", 0.5, 0.5, 0.19], ["C", 0.6667, 0.8333, 0.19], ["C", 0.5, 1.0, 0.19], ["C", 0.6667, 0.3333, 0.19], ["C", 0.8333, 0.6667, 0.19], ["C", 0.8333, 0.1667, 0.19], ["Si", 1.0, 0.5, 0.234], ["Si", 0.1667, 0.8333, 0.234], ["Si", 0.0, 0.0, 0.234], ["Si", 0.1667, 0.3333, 0.234], ["Si", 0.3333, 0.6667, 0.234], ["Si", 0.3333, 0.1667, 0.234], ["Si", 0.5, 0.5, 0.234], ["Si", 0.6667, 0.8333, 0.234], ["Si", 0.5, 1.0, 0.234], ["Si", 0.6667, 0.3333, 0.234], ["Si", 0.8333, 0.6667, 0.234], ["Si", 0.8333, 0.1667, 0.234], ["C", 0.1667, 0.6667, 0.2487], ["C", 0.3333, 0.0, 0.2487], ["C", 0.1667, 0.1667, 0.2487], ["C", 0.3333, 0.5, 0.2487], ["C", 0.5, 0.8333, 0.2487], ["C", 0.5, 0.3333, 0.2487], ["C", 0.6667, 0.6667, 0.2487], ["C", 0.8333, 0.0, 0.2487], ["C", 0.6667, 0.1667, 0.2487], ["C", 0.8333, 0.5, 0.2487], ["C", 0.0, 0.8333, 0.2487], ["C", 0.0, 0.3333, 0.2487], ["H", 0.1667, 0.6667, 0.2735], ["H", 0.3333, 0.0, 0.2735], ["H", 0.1667, 0.1667, 0.2735], ["H", 0.3333, 0.5, 0.2735], ["H", 0.5, 0.8333, 0.2735], ["H", 0.5, 0.3333, 0.2735], ["H", 0.6667, 0.6667, 0.2735], ["H", 0.8333, 0.0, 0.2735], ["H", 0.6667, 0.1667, 0.2735], ["H", 0.8333, 0.5, 0.2735], ["H", 0.0, 0.8333, 0.2735], ["H", 0.0, 0.3333, 0.2735], ["O", 0.2715, 0.5702, 0.7897], ["Hf", 0.8371, 0.58, 0.8807], ["Be", 0.0728, 0.0817, 0.8686], ["Be", 0.3024, 0.5847, 0.7536], ["O", 0.0065, 0.0161, 0.9626], ["O", 0.2943, 0.2902, 0.7788], ["O", 0.2899, 0.7306, 0.893], ["O", 0.866, 0.1596, 0.9043], ["Hf", 0.6079, 0.9518, 0.7625], ["Be", 0.5021, 0.4316, 0.8468], ["O", 0.2411, 0.8218, 0.7263], ["O", 0.6612, 0.5676, 0.8542], ["O", 0.4744, 0.2724, 0.8564], ["O", 0.0144, 0.9903, 0.675], ["O", 0.4556, 0.6035, 0.9067], ["Hf", 0.0301, 0.1894, 0.9311], ["O", 0.0208, 0.499, 0.9615], ["O", 0.4996, 0.3252, 0.7229], ["Hf", 0.9022, 0.085, 0.8084], ["O", 0.0325, 0.7371, 0.7835], ["Be", 0.3152, 0.442, 0.8965], ["O", 0.0214, 0.1684, 0.8485], ["Be", 0.6067, 0.3326, 0.9311], ["O", 0.8195, 0.7498, 0.9036], ["O", 0.5205, 0.9884, 0.9629], ["O", 0.8077, 0.1376, 0.673], ["Hf", 0.5973, 0.1665, 0.7077], ["O", 0.3337, 0.0833, 0.802], ["O", 0.7963, 0.1718, 0.8315], ["O", 0.9822, 0.4895, 0.6749], ["O", 0.2575, 0.7743, 0.8307], ["O", 0.0975, 0.4565, 0.8402], ["O", 0.7069, 0.6451, 0.7821], ["Hf", 0.0471, 0.6588, 0.7427], ["O", 0.3712, 0.4819, 0.7336], ["Hf", 0.4668, 0.8915, 0.8321], ["O", 0.5868, 0.3112, 0.7825], ["Hf", 0.7524, 0.2976, 0.8022], ["Be", 0.2618, 0.7898, 0.6916], ["O", 0.5583, 0.8186, 0.8002], ["Be", 0.3067, 0.9825, 0.7366], ["O", 0.856, 0.7017, 0.6747], ["Hf", 0.2692, 0.2537, 0.7098], ["O", 0.6585, 0.8343, 0.6757], ["O", 0.8432, 0.8736, 0.8206], ["O", 0.7915, 0.9368, 0.7647], ["Be", 0.1269, 0.2094, 0.7679], ["O", 0.1525, 0.8251, 0.6739], ["Be", 0.0058, 0.8519, 0.6886], ["O", 0.1876, 0.328, 0.6761], ["O", 0.2152, 0.0875, 0.8593], ["O", 0.3371, 0.6927, 0.9598], ["Be", 0.3483, 0.1016, 0.931], ["O", 0.3345, 0.4004, 0.8602], ["O", 0.5349, 0.7794, 0.8577], ["Be", 0.4614, 0.7498, 0.8925], ["Be", 0.4949, 0.8326, 0.9488], ["Be", 0.3273, 0.2532, 0.876], ["O", 0.8611, 0.5476, 0.7209], ["Be", 0.5833, 0.4481, 0.6981], ["O", 0.134, 0.8232, 0.9634], ["Hf", 0.6373, 0.6405, 0.9301], ["O", 0.333, 0.1703, 0.6751], ["O", 0.0128, 0.7199, 0.8511], ["O", 0.4202, 0.0203, 0.8605], ["O", 0.4551, 0.7449, 0.7418], ["O", 0.2283, 0.9731, 0.9139], ["Be", 0.4739, 0.129, 0.7828], ["Be", 0.2398, 0.1103, 0.7787], ["Be", 0.7266, 0.9946, 0.6894], ["O", 0.0273, 0.0385, 0.9034], ["O", 0.0643, 0.0481, 0.7844], ["Hf", 0.2082, 0.8533, 0.8758], ["O", 0.4736, 0.0621, 0.7465], ["Hf", 0.0113, 0.8626, 0.9321], ["O", 0.9358, 0.4568, 0.7798], ["O", 0.6919, 0.2146, 0.8825], ["O", 0.8416, 0.1591, 0.9605], ["Hf", 0.9161, 0.2995, 0.8682], ["O", 0.4896, 0.4735, 0.9616], ["O", 0.5566, 0.8962, 0.914], ["O", 0.4908, 0.0204, 0.6744], ["O", 0.1402, 0.4008, 0.9063], ["O", 0.5586, 0.0604, 0.7999], ["O", 0.6733, 0.3603, 0.6765], ["Hf", 0.5256, 0.4536, 0.7651], ["O", 0.0849, 0.2241, 0.7338], ["Hf", 0.64, 0.7072, 0.8254], ["O", 0.8287, 0.6969, 0.9616], ["Hf", 0.0541, 0.6034, 0.8191], ["O", 0.0574, 0.2811, 0.789], ["Be", 0.816, 0.662, 0.7109], ["O", 0.3354, 0.1769, 0.9618], ["O", 0.9357, 0.4633, 0.896], ["Hf", 0.1254, 0.5775, 0.9223], ["Hf", 0.2422, 0.4112, 0.8162], ["O", 0.6495, 0.6022, 0.7201], ["O", 0.6562, 0.0103, 0.7183], ["O", 0.7978, 0.17, 0.7726], ["O", 0.5023, 0.1768, 0.9161], ["Be", 0.3377, 0.3248, 0.9481], ["Be", 0.351, 0.1175, 0.8381], ["O", 0.1388, 0.5317, 0.7374], ["Hf", 0.9015, 0.8344, 0.7726], ["O", 0.8074, 0.2982, 0.719], ["Be", 0.5322, 0.1816, 0.8778], ["O", 0.313, 0.2976, 0.9119], ["O", 0.6669, 0.4749, 0.9137], ["O", 0.4737, 0.4953, 0.8114], ["O", 0.6696, 0.3073, 0.9607], ["O", 0.495, 0.4949, 0.6746], ["O", 0.8438, 0.4452, 0.838], ["O", 0.6276, 0.7967, 0.9617], ["O", 0.9551, 0.8073, 0.7273], ["O", 0.1911, 0.3244, 0.9631], ["Be", 0.8487, 0.4336, 0.696], ["O", 0.0391, 0.7118, 0.9078], ["Hf", 0.974, 0.3234, 0.7457], ["Hf", 0.4958, 0.6617, 0.7049], ["Hf", 0.6684, 0.1079, 0.9248], ["O", 0.3383, 0.6967, 0.6771], ["O", 0.2425, 0.0804, 0.7402]]}, "definitions": "The barrier for holes is the channel's valence edge less the insulator's, and that for electrons is the insulator's conduction edge less the channel's. By our own rule, the glass's valence edge passes over one filled level for every 20 anions, which in oxides usually puts it 0.2 to 0.7 eV under the highest, and with nitrogen can put it further. Its conduction edge passes over up to as many empty levels that are spread over fewer than ten atoms.", "run_times": ["r²SCAN and HSE06 on the channel's crystal (8 atoms): 8 s on 16 vCPUs (Intel Xeon).", "melt, quench and vibrations of the glass with PET-MAD, 6 runs (115 atoms): 3,082 to 3,896 s each on 4 vCPUs (AMD EPYC).", "r²SCAN relaxation of the glass in the DFT code, 6 runs (115 atoms): 161 to 520 s each on 16 vCPUs (AMD EPYC, Intel Xeon).", "levels of the glass in the DFT code, once with HSE06 and twice with dielectric-dependent PBE0, 6 runs (115 atoms): 367 to 739 s each on 16 vCPUs (AMD EPYC, Intel Xeon).", "melt and quench of the insulator on the channel with PET-MAD, 10 runs (290 atoms): 1,060 to 2,230 s each on 16 vCPUs (AMD EPYC, Intel Xeon).", "r²SCAN relaxation of the stack in the DFT code, 10 runs (386 atoms): 201 to 643 s each on 16 vCPUs (AMD EPYC, Intel Xeon)."]}